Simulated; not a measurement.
{"formula": "Si2ON2", "space_group": "Cmc2_1", "property": "the elastic constants, and the bulk, shear and Young's moduli", "method": {"name": "small strains, starting from the crystal as relaxed in LAK", "program": "VASP 6.6.1", "run_in": "LAK", "as_run": ["VASP strained the relaxed crystal, in LAK."], "in_general": "The cell is strained slightly along each independent direction, its atoms are relaxed, and the elastic constants are read from the stresses, in the ground state's own method and magnetic order. The moduli are Hill's means for a dense polycrystal at 0 K. They say how a perfect crystal gives at first, and nothing of when it yields or breaks. Our DFT code, VASP or ABINIT gives the forces and stresses, and our own scripts fit the constants to them. Outside our DFT code they also relax the atoms, and they correct VASP's stress for its cutoff."}, "notes": ["VASP strained the relaxed crystal, in LAK."], "values": {"bulk_modulus_in_GPa": 159, "shear_modulus_in_GPa": 107, "Young's_modulus_in_GPa": 262}, "structure": {"cell": {"a": 8.871, "b": 5.502, "c": 4.864}, "sites": [["Si", "8b", 0.1769, 0.1509, 0], ["O", "4a", 0, 0.2118, 0.0521], ["N", "8b", 0.2181, 0.124, 0.6555]], "relaxed_in": "LAK", "starting_structure": "a measured one from the Crystallography Open Database"}, "notes_on_the_results": {"notes": ["Elastic constants in GPa (atoms relaxed under strains of about 1%, x along a and y in the plane of a and b): C₁₁ = 345, C₁₂ = 98.4, C₁₃ = 66.8, C₂₂ = 286, C₂₃ = 49.3, C₃₃ = 378, C₄₄ = 151, C₅₅ = 66.5, C₆₆ = 81.8.", "A polycrystal, by Hill's mean: bulk modulus 159 GPa, shear modulus 107 GPa, Young's modulus 262 GPa, Poisson's ratio 0.23."]}, "run_times": {"this_calculation": ["The learned potential PET-OMat, finite-difference Hessian to precondition DFT's relaxation, 7 runs (10 atoms): 12 to 14 s each on 4 vCPUs (AMD EPYC), summing to 90 s.", "VASP, LAK relaxation in a fixed cell for the elastic constants, 6 runs (10 atoms, 160 k-points): from 2.1 min to 3.4 min (both of those: 5 steps) on 16 vCPUs, summing to 17 min.", "VASP, LAK relaxation in a fixed cell for the elastic constants (10 atoms, 160 k-points, 3 steps): 2.9 min on 4 vCPUs (AMD EPYC).", "Together these used 4.7 vCPU-hours."]}}